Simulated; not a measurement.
{"formula": "CdAs2O6", "space_group": "P-31m", "property": "electric field gradients and quadrupole couplings", "method": {"name": "r²SCAN", "program": "dft", "known_error": "In our tests on 74 crystals, 83 quadrupole couplings of various elements lay typically 10% from the measured ones, and within 25% four times in five, though small ones can be far off."}, "notes": ["The gradients are for atoms at rest. Vzz is the tensor's principal value of largest size. A coupling is the size of eQVzz/h, for the isotope's tabulated quadrupole moment Q (Stone, IAEA, INDC(NDS)-0833, 2021).", "The remaining notes are on the crystal's structure and ground state.", "The gap in r²SCAN is typically 20 to 30% too narrow, by our tests."], "values": {"sites": {"Cd": {"Vzz_1e21_V_per_m2": -4.43, "asymmetry": 0.0}, "As": {"Vzz_1e21_V_per_m2": 1.7, "asymmetry": 0.0, "Vzz_axis": "along c", "isotope": "75As", "quadrupole_coupling_size_MHz": 12.8, "highest_NQR_line_MHz": 6.4}, "O": {"Vzz_1e21_V_per_m2": -12.5, "asymmetry": 0.62, "isotope": "17O", "quadrupole_coupling_size_MHz": 7.74, "highest_NQR_line_MHz": 2.18}}}, "structure": {"cell": {"a": 4.845, "c": 4.903}, "sites": [["Cd", "1a", 0, 0, 0], ["As", "2d", "1/3", "2/3", 0.5], ["O", "6k", 0.3757, 0, 0.2915]], "relaxed_in": "r²SCAN", "starting_structure": "a measured one from the Crystallography Open Database"}, "ground_state": {"method": "r²SCAN", "program": "dft", "energy_above_hull_meV_per_atom": 0, "magnetic_order": "none"}, "notes_on_the_results": {"notes": ["By Löwdin's projections, As's p orbital along the axis of Vzz holds 0.65 electrons, and the two across it 0.66 each on average. These counts move charge from anions to cations, so they compare only between sites with like neighbours, and to about 0.03 electron. In our tests an imbalance of under 0.2 electron followed the gradient poorly."]}, "run_times": {"this_property": ["r²SCAN single point with electric field gradients (9 atoms, 8×8×8 k-mesh): 8 s on 4 vCPUs (AMD EPYC).", "r²SCAN single point (9 atoms, 8×8×8 k-mesh): 12 s on 4 vCPUs (AMD EPYC).", "Together these used 80 vCPU-seconds."]}}